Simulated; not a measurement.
{"reaction": "[Ce(H₂O)₈]³⁺ + C₄H₅NO₄²⁻ ⇌ [Ce(C₄H₅NO₄)(H₂O)₆]⁺ + 2 H₂O", "what": "Binding of C₄H₅NO₄²⁻, to give Ce(III) with 1 × L-aspartate, at a net charge of +1", "ligand": {"name": "L-aspartate", "as_a_neutral_molecule": "C₄H₇NO₄", "SMILES_without_its_movable_protons,_and_with_its_donors_numbered": "[NH2:1][C@@H](CC([O-:4])=[O:5])C([O-:2])=[O:3]"}, "about": "An equilibrium in water at 25 °C and infinite dilution, of the sort that decides what wet etches, cleans and polishes dissolve and keep in solution. A complex here has one central atom, and is given in its lowest form found, with whatever number of bound waters that has. Ions and ligands are crossed to fill series, so many of these species would really precipitate, polymerise or react further, or form too slowly to be seen, and none of that is considered.", "series": ["Binding of C₄H₅NO₄²⁻, to give M(III) with 1 × L-aspartate, at a net charge of +1", "Binding of L, with a charge of −2, to give Ce(III) with 1 × L, at a net charge of +1", "Binding of C₄H₅NO₄²⁻, to give Ce(III) with n × L-aspartate, at a net charge of +3 − 2n"], "method": {"solvent": "There are two models of the water, both inside a continuum. The fuller one gives each solute 12 explicit outer waters, beyond any that are bound to its centre. The other has no outer waters. The continuum has no hydrogen bonds, and hydrates small or highly charged ions too weakly, so without outer waters a reaction that neutralises charge is often too favourable by many powers of ten.", "structures": "The learned potential OrbMol-v2, with a cheap continuum and corrections from DFT, searched the number of bound waters, the donors, the protons' places, the shape and the conformation. The lowest forms were then relaxed in B3LYP-D4 by PySCF, in C-PCM water with SMD's radii, with def2-SVP on H to F, def2-TZVP on heavier atoms (less the main groups' f functions), and diffuse functions on N, chalcogens and halogens. They were ranked by their free energy in ωB97M-V, the main method, less 8 kJ/mol for each bound water, which is our estimate of its gain from outer waters. The lowest was given outer waters, as were any close second and any likely form with one or two more bound waters, which may last only among outer ones. The lowest of those was then taken, by that method and the potential's vibrations, or by DFT's own where those were in doubt. It's used in every method. The model with no outer waters uses the form from which that cluster was begun, which needn't be its own lowest. Except under its clusters, a species is described below as it is with no outer waters.", "outer_waters": "The learned potential searched about 250 arrangements of the outer waters on that form, and B3LYP-D4 relaxed the whole of the likeliest cluster in which the solute keeps its protons and ligands. Its vibrations are from one-sided differences of DFT's forces, less the potential's estimate of their anharmonic error. A solute X has the chemical potential of X(H₂O)₁₂, less that of (H₂O)₁₂ at a twelfth of the liquid's concentration. One minimum so stands for the liquid's many arrangements. Bound waters may come off as it relaxes, which leaves more than 12 outer ones, and those further ones are subtracted at water's own chemical potential. The solute's conformation isn't searched again among the waters, so it may keep an inner hydrogen bond that they would really open. A free ligand, or an ion with only water's ligands, usually has the mean of two or three independent searches. Any CCSD(T) value with outer waters is ωB97M-V's, plus what CCSD(T) changes in the reaction without them, in which each proton is for this counted as H₃O⁺ less H₂O. There is none if a species has another form among the waters.", "free_energies": "All methods share the terms for nuclear motion: a rigid rotor with B3LYP-D4's unscaled harmonic vibrations, from differences of its forces, with Grimme's free-rotor entropy for modes under about 100 cm⁻¹. Small imaginary wavenumbers, which waters' nearly free turns often give, count as real. The terms include the spin's multiplicity and the symmetry number, which for a complex and its clusters is that of its donors on the nearest ideal polyhedron, halved if it's chiral and its ligand isn't. A linear complex has the whole molecule's, if that is larger. Other forms, conformers and orbital degeneracy aren't counted. Solutes are at 1 mol/L, and water is the pure liquid.", "stand_ins": "So it searched again, with a closed-shell element standing in for the centre, for the forms and outer waters of [Ce(H₂O)₈]³⁺, and for the forms and outer waters of [Ce(C₄H₅NO₄)(H₂O)₆]⁺. DFT relaxed both results with the real element, and the second was taken if it was clearly lower or a new form.", "energies": "Final energies are single points by PySCF, in the def2-TZVPD basis with density fitting, in SMD's continuum of water at 25 °C, with SMD18's radii for Br and I and at least 2 Å for each metal. Elements past Kr have def2's scalar-relativistic core potentials, and there is no other relativity, no spin–orbit coupling and no counterpoise correction. The second continuum is C-PCM, with 1.2 times the van der Waals radii (1.32 Å for H, and at least 2.4 Å for metals) and no surface tensions. The values in a vacuum are on the same structures. There most ions with two or more negative charges don't bind their last electrons, which only the basis holds in. Ce has def2-TZVP, with no diffuse functions. Open shells are unrestricted. Several fillings of the centre's open shell were tried where its levels lie close. ", "water": "With outer waters, a water molecule's chemical potential is the step from (H₂O)₁₂ to (H₂O)₁₃, by the means of about 16 searches of each. Without them, it's that of one molecule in the continuum, at 55.34 mol/L.", "properties": "Charges, spins and Wiberg's bond orders are of ωB97M-V's orbitals in SMD, in intrinsic atomic orbitals that are built on the free atoms' Hartree–Fock orbitals. The frontier levels are that calculation's too, where the lowest empty one is often a diffuse state, and the dipole is about the centre of mass.", "tests": "Of 464 species that were searched again with twice the starts, 13 came out over 14 kJ/mol lower with outer waters, which is 2.5 powers of ten in a constant, and 13 as much higher. The largest fall was 25 kJ/mol. Of 925 searches of outer waters on ions that had several, 1 ended over 25 kJ/mol above their middle one, or the lower of two. Such a stray is left out, but wouldn't be noticed in a complex with a ligand, which nearly always has only one. In 189 reactions with no outer waters, ωB97M-V/def2-QZVPPD was 2.9 kJ/mol from the main method on average (4.2% of their free energies' mean size). In 189 reactions with no outer waters, ωB97M-V by Psi4 was 0.9 kJ/mol from the main method on average (1.3% of their free energies' mean size).", "runs": "The runs below include those on rival forms, whose warnings needn't apply to the forms that are used."}, "results": [{"model": "with 12 outer waters", "equation": "[Ce(H₂O)₈]³⁺ + C₄H₅NO₄²⁻ ⇌ [Ce(C₄H₅NO₄)(H₂O)₆]⁺ + 2 H₂O", "known_error": "Against 553 binding constants that were measured, or follow from measured constants, ωB97M-V's values with 12 outer waters were 2.5 powers of ten off on average (50% of their mean size), with a mean error of +1.8. The other methods' average misses were: PBE0-D3(BJ) 3.3, r²SCAN-D4 2.9, CCSD(T) 2.5 (on 131). Between like-charged cases that differ only in the ion or the ligand, the 2741 changes were off by 67% of their measured mean size, and 92% of the 1754 of a power of ten or more had the right sign. Within one oxidation state, the 2708 changes were off by 67% of their measured mean size, and 92% of the 1736 of a power of ten or more had the right sign. The check of ωB97M-V, whose marks were 2 powers of ten, 50% and 85%, was missed. For the 80 with a ligand that we class, like this one, as binding by three or more donors, the mean error was +6.2, with a standard deviation of 4.0. For the 22 with this case's charges, the mean error was +1.6, with a standard deviation of 1.7. For the 12 with this ion, the mean error was +1.8, with a standard deviation of 2.0. Too few have this ligand to give an error for those.", "scatter": "Independent searches of one solute's outer waters scatter by about 6 kJ/mol, which here is a standard deviation of about 1.4 in the value.", "log₁₀ K of binding": {"ωB97M-V": 9.1, "PBE0-D3(BJ)": 9.6, "r²SCAN-D4": 9.7}, "agreement": "The 3 methods agree in sign, and span 0.6, or 7% of ωB97M-V's value. They share the structures and the model of the water, whose errors aren't in that spread."}, {"model": "with no outer waters", "equation": "[Ce(H₂O)₈]³⁺ + C₄H₅NO₄²⁻ ⇌ [Ce(C₄H₅NO₄)(H₂O)₆]⁺ + 2 H₂O", "known_error": "Against 553 binding constants that were measured, or follow from measured constants, ωB97M-V's values with no outer waters were 9.3 powers of ten off on average (185% of their mean size), with a mean error of +9.3. The other methods' average misses were: PBE0-D3(BJ) 10.0, r²SCAN-D4 10.1, LC-ωPBE-D3(BJ) 10.4, CCSD(T) 9.1 (on 188). Between like-charged cases that differ only in the ion or the ligand, the 2741 changes were off by 121% of their measured mean size, and 93% of the 1754 of a power of ten or more had the right sign. Within one oxidation state, the 2708 changes were off by 120% of their measured mean size, and 93% of the 1736 of a power of ten or more had the right sign. The check of ωB97M-V, whose marks were 2 powers of ten, 50% and 85%, was missed. For the 80 with a ligand that we class, like this one, as binding by three or more donors, the mean error was +16.8, with a standard deviation of 9.9. For the 22 with this case's charges, the mean error was +14.4, with a standard deviation of 6.3. For the 12 with this ion, the mean error was +8.8, with a standard deviation of 4.4. Too few have this ligand to give an error for those.", "log₁₀ K of binding": {"ωB97M-V": 17.1, "PBE0-D3(BJ)": 17.1, "r²SCAN-D4": 17.3, "LC-ωPBE-D3(BJ)": 17.4}, "agreement": "The 4 methods agree in sign, and span 0.3, or 2% of ωB97M-V's value. They share the structures and the model of the water, whose errors aren't in that spread.", "in_another_continuum": {"ωB97M-V in C-PCM": 32.0}}], "free_energy's_parts_kJ_per_mol": {"ωB97M-V energy in a vacuum": -2122.4, "ωB97M-V SMD solvation": 2020.3, "B3LYP-D4 nuclear motion, with spin and symmetry": 4.5, "total with no outer waters": -97.6, "ωB97M-V change to the model with outer waters": 45.6, "total with 12 outer waters": -52.0}, "species": [{"species": "[Ce(H₂O)₈]³⁺", "spin": "doublet", "spins_tried": ["doublet"], "ωB97M-V_⟨S²⟩": 0.75, "coordination_number": 8, "shape": "square antiprismatic", "bonds_to_the_centre": [{"donor": "H₂O", "B3LYP-D4_lengths_Å": [2.553, 2.557, 2.558, 2.562, 2.57, 2.571, 2.587, 2.587], "ωB97M-V_bond_orders": [0.32, 0.32, 0.32, 0.32, 0.31, 0.31, 0.3, 0.3]}], "ωB97M-V_charges_e": {"Ce": 1.59, "H₂O, on average": 0.18}, "ωB97M-V_spin_on_the_centre": 1.0, "most_positive_proton": {"on": "O", "ωB97M-V_charge_e": 0.432, "B3LYP-D4_bond_length_Å": 0.971}, "ωB97M-V_levels_eV": {"highest filled": -9.406, "lowest empty": 0.148}, "ωB97M-V_dipole_D": 0.64, "ωB97M-V_SMD_solvation_energy_kJ_per_mol": -1853.2, "B3LYP-D4_zero_point_energy_kJ_per_mol": 493.0, "symmetry_number": 8, "searched": {"relaxations by the learned potential": 528, "constitutions ranked by DFT": 22, "forms that DFT began to relax": 13}, "other_forms": [{"form": "[Ce(H₂O)₉]³⁺", "spin": "doublet", "shape": "tricapped trigonal prismatic", "donors": {"H₂O": 9}, "free_energy_above_it_with_no_outer_waters_kJ_per_mol": {"ωB97M-V": -2.5, "PBE0-D3(BJ)": 3.0, "r²SCAN-D4": -5.6, "LC-ωPBE-D3(BJ)": 4.5}}, {"form": "[Ce(H₂O)₇]³⁺", "spin": "doublet", "shape": "capped octahedral", "donors": {"H₂O": 7}, "free_energy_above_it_with_no_outer_waters_kJ_per_mol": {"ωB97M-V": 10.2, "PBE0-D3(BJ)": 6.1, "r²SCAN-D4": 14.4, "LC-ωPBE-D3(BJ)": 4.2}}], "forms_compared_with_outer_waters": {"about": "Each is from its own search, and as DFT left it. ", "forms": [{"form": "[Ce(H₂O)₈]³⁺", "spin": "doublet", "shape": "square antiprismatic", "donors": {"H₂O": 8}}, {"form": "[Ce(H₂O)₉]³⁺", "spin": "doublet", "shape": "capped square antiprismatic", "donors": {"H₂O": 9}}]}, "its_clusters_with_outer_waters": [{"hydrogen_bonds_given_to_the_outer_waters": 15, "hydrogen_bonds_taken_from_them": 6, "ωB97M-V_charge_on_them_e": 0.63, "B3LYP-D4_bonds_to_the_centre_Å": {"H₂O": [2.527, 2.54, 2.597, 2.598, 2.6, 2.601, 2.615, 2.618]}, "ωB97M-V_chemical_potential_less_that_with_no_outer_waters_kJ_per_mol": -4.1}, {"hydrogen_bonds_given_to_the_outer_waters": 15, "hydrogen_bonds_taken_from_them": 2, "ωB97M-V_charge_on_them_e": 0.85, "B3LYP-D4_bonds_to_the_centre_Å": {"H₂O": [2.527, 2.531, 2.538, 2.554, 2.568, 2.568, 2.625, 2.665]}, "ωB97M-V_chemical_potential_less_that_with_no_outer_waters_kJ_per_mol": -20.2}]}, {"species": "C₄H₅NO₄²⁻", "spin": "singlet", "most_positive_proton": {"on": "N", "ωB97M-V_charge_e": 0.29, "B3LYP-D4_bond_length_Å": 1.021}, "ωB97M-V_most_negative_donor's_charge_e": -0.79, "ωB97M-V_levels_eV": {"highest filled": -8.941, "lowest empty": 1.129}, "ωB97M-V_dipole_D": 2.37, "ωB97M-V_SMD_solvation_energy_kJ_per_mol": -837.8, "B3LYP-D4_zero_point_energy_kJ_per_mol": 254.8, "symmetry_number": 1, "searched": {"relaxations by the learned potential": 220, "constitutions ranked by DFT": 1, "forms that DFT began to relax": 4}, "its_clusters_with_outer_waters": [{"hydrogen_bonds_given_to_the_outer_waters": 0, "hydrogen_bonds_taken_from_them": 10, "ωB97M-V_charge_on_them_e": -0.73, "ωB97M-V_chemical_potential_less_that_with_no_outer_waters_kJ_per_mol": -39.3}, {"hydrogen_bonds_given_to_the_outer_waters": 0, "hydrogen_bonds_taken_from_them": 10, "ωB97M-V_charge_on_them_e": -0.72, "ωB97M-V_chemical_potential_less_that_with_no_outer_waters_kJ_per_mol": -39.4}, {"hydrogen_bonds_given_to_the_outer_waters": 0, "hydrogen_bonds_taken_from_them": 9, "ωB97M-V_charge_on_them_e": -0.73, "ωB97M-V_chemical_potential_less_that_with_no_outer_waters_kJ_per_mol": -26.5}]}, {"species": "[Ce(C₄H₅NO₄)(H₂O)₆]⁺", "spin": "doublet", "spins_tried": ["doublet"], "ωB97M-V_⟨S²⟩": 0.75, "coordination_number": 9, "shape": "tricapped trigonal prismatic", "bonds_to_the_centre": [{"donor": "carboxyl O (like atom 4) of C₄H₅NO₄", "B3LYP-D4_lengths_Å": [2.419], "ωB97M-V_bond_orders": [0.46]}, {"donor": "carboxyl O (like atom 2) of C₄H₅NO₄", "B3LYP-D4_lengths_Å": [2.457], "ωB97M-V_bond_orders": [0.42]}, {"donor": "amine N of C₄H₅NO₄", "B3LYP-D4_lengths_Å": [2.637], "ωB97M-V_bond_orders": [0.34]}, {"donor": "H₂O", "B3LYP-D4_lengths_Å": [2.612, 2.642, 2.643, 2.648, 2.667, 2.675], "ωB97M-V_bond_orders": [0.28, 0.27, 0.26, 0.26, 0.25, 0.24]}], "ωB97M-V_charges_e": {"Ce": 1.38, "C₄H₅NO₄": -1.25, "H₂O, on average": 0.15}, "ωB97M-V_spin_on_the_centre": 1.01, "most_positive_proton": {"on": "O", "ωB97M-V_charge_e": 0.426, "B3LYP-D4_bond_length_Å": 0.97}, "ωB97M-V_levels_eV": {"highest filled": -8.631, "lowest empty": 0.315}, "ωB97M-V_dipole_D": 32.32, "ωB97M-V_SMD_solvation_energy_kJ_per_mol": -609.2, "B3LYP-D4_zero_point_energy_kJ_per_mol": 633.2, "symmetry_number": 1, "searched": {"relaxations by the learned potential": 1080, "constitutions ranked by DFT": 116, "forms that DFT began to relax": 40}, "other_forms": [{"form": "[Ce(C₄H₅NO₄)(H₂O)₅]⁺", "spin": "doublet", "shape": "dodecahedral", "donors": {"amine N of C₄H₅NO₄": 1, "carboxyl O (like atom 4) of C₄H₅NO₄": 1, "carboxyl O (like atom 2) of C₄H₅NO₄": 1, "H₂O": 5}, "free_energy_above_it_with_no_outer_waters_kJ_per_mol": {"ωB97M-V": 0.0, "PBE0-D3(BJ)": -5.6, "r²SCAN-D4": -0.1, "LC-ωPBE-D3(BJ)": -7.0}}, {"form": "[Ce(C₄H₆NO₄)(OH)(H₂O)₆]⁺", "spin": "doublet", "shape": "square antiprismatic", "donors": {"carboxyl O (like atom 2) of C₄H₆NO₄": 1, "H₂O": 6, "OH": 1}, "the_ligands'_movable_protons_are_on": {"amine N": 1}, "free_energy_above_it_with_no_outer_waters_kJ_per_mol": {"ωB97M-V": 32.1, "PBE0-D3(BJ)": 22.4, "r²SCAN-D4": 14.2, "LC-ωPBE-D3(BJ)": 33.9}}], "B3LYP-D4_harmonic_wavenumbers_cm⁻¹": "40i 30i 20i 20 34 48 60 62 73 74 84 92 97 108 110 118 126 129 136 146 154 163 177 181 185 197 206 209 218 226 242 262 266 278 305 324 330 341 346 349 369 379 394 400 410 464 508 523 545 597 667 692 833 859 903 948 999 1022 1121 1166 1229 1329 1337 1353 1380 1418 1427 1551 1561 1564 1567 1570 1576 1586 1597 1612 3044 3056 3115 3487 3560 3750 3756 3758 3760 3761 3762 3833 3837 3838 3839 3841 3845", "B3LYP-D4_atoms_Å": "Ce 0.000 0.000 0.000; N 1.197 -2.281 0.566; C 0.252 -3.162 1.268; C 0.225 -2.862 2.772; C -0.186 -1.455 3.213; O -0.368 -0.553 2.326; O -0.317 -1.249 4.438; C -1.150 -3.039 0.638; O -1.351 -2.048 -0.145; O -2.006 -3.898 0.926; H 1.459 -2.691 -0.333; H 2.062 -2.187 1.102; H 0.541 -4.221 1.166; H 1.230 -3.045 3.188; H -0.443 -3.577 3.275; O 0.541 2.177 -1.442; O -2.288 1.137 0.544; O 0.545 2.108 1.554; O 2.574 0.416 0.426; O 1.329 -0.770 -2.150; O -1.517 0.003 -2.170; H -0.083 2.911 -1.324; H 3.210 0.196 -0.272; H -2.215 -0.664 -2.073; H -2.302 1.703 1.332; H 2.162 -0.309 -2.338; H 0.079 2.924 1.315; H -1.982 0.831 -2.370; H 0.197 1.864 2.427; H -2.676 1.674 -0.165; H 2.704 1.360 0.607; H 0.550 2.010 -2.398; H 0.766 -0.604 -2.923", "its_clusters_with_outer_waters": [{"hydrogen_bonds_given_to_the_outer_waters": 13, "hydrogen_bonds_taken_from_them": 8, "ωB97M-V_charge_on_them_e": 0.2, "B3LYP-D4_bonds_to_the_centre_Å": {"carboxyl O (like atom 4) of C₄H₅NO₄": [2.447], "carboxyl O (like atom 2) of C₄H₅NO₄": [2.512], "amine N of C₄H₅NO₄": [2.674], "H₂O": [2.597, 2.634, 2.635, 2.692, 2.701, 2.738]}, "ωB97M-V_chemical_potential_less_that_with_no_outer_waters_kJ_per_mol": -19.6}], "the_first_cluster's_B3LYP-D4_atoms_Å": "Ce 0.000 0.000 0.000; N 1.228 -2.274 0.686; C 0.227 -3.260 1.112; C -0.083 -3.104 2.602; C -0.574 -1.718 2.998; O -0.918 -0.913 2.077; O -0.637 -1.435 4.222; C -1.030 -3.126 0.239; O -1.039 -2.196 -0.640; O -1.964 -3.939 0.399; H 1.683 -2.594 -0.172; H 1.968 -2.188 1.388; H 0.582 -4.294 0.960; H 0.812 -3.341 3.197; H -0.856 -3.829 2.903; O 0.708 2.437 -1.027; O -2.335 1.076 0.369; O 0.331 1.826 1.962; O 2.470 0.564 0.908; O 1.737 -0.507 -1.913; O -1.273 0.281 -2.290; H 0.472 3.143 -0.382; H 2.966 1.021 0.193; H -2.191 -0.073 -2.173; H -2.657 1.173 1.302; H 2.412 0.206 -1.940; H 0.046 2.727 1.698; H -0.853 -0.209 -3.036; H -0.094 1.643 2.832; H -2.456 1.967 -0.037; H 2.104 1.266 1.482; H 0.173 2.657 -1.820; H 1.322 -0.536 -2.804; O -2.580 3.605 -0.723; H -3.450 4.021 -0.824; H -2.220 3.477 -1.635; O -0.403 4.200 0.792; H -1.265 4.171 0.312; H -0.181 5.133 0.923; O -4.130 -3.101 -1.035; H -4.914 -3.318 -0.509; H -3.360 -3.436 -0.505; O -3.786 -0.396 -1.523; H -3.452 0.028 -0.704; H -3.909 -1.351 -1.304; O 3.677 -1.336 2.516; H 4.512 -1.618 2.114; H 3.345 -0.619 1.928; O -1.237 2.869 -2.955; H -1.351 1.886 -2.868; H -1.276 3.078 -3.900; O 0.214 -1.009 -4.155; H 0.199 -0.884 -5.115; H -0.012 -1.954 -3.974; O -0.378 -3.386 -3.039; H -1.014 -4.057 -3.328; H -0.753 -2.985 -2.220; O -3.277 1.393 2.898; H -2.491 1.411 3.496; H -3.699 2.260 3.004; O 3.272 1.742 -1.434; H 2.416 2.236 -1.387; H 3.939 2.347 -1.789; O 2.355 -3.281 -2.210; H 2.332 -2.306 -2.132; H 1.454 -3.497 -2.524; O -0.951 1.211 4.323; H -0.842 0.218 4.384; H -0.750 1.572 5.200"}], "run_times": ["a search by a learned potential (OrbMol-v2, with a cheap continuum), with single points by B3LYP-D4 in C-PCM water in PySCF, 2 runs (3 to 31 atoms): 18 to 640 s each on 8 vCPUs (AMD EPYC).", "relaxation of the likeliest forms by B3LYP-D4 in C-PCM water, in PySCF, 6 runs (28 to 33 atoms): 551 to 3,962 s each on 16 vCPUs (AMD EPYC, Intel Xeon).", "a search by a learned potential (OrbMol-v2, with a cheap continuum), with single points and forces by B3LYP-D4 in C-PCM water in PySCF (31 atoms): 680 s on 8 vCPUs (AMD EPYC).", "a search by a learned potential (OrbMol-v2, with a cheap continuum and a closed-shell stand-in for the centre), with single points by B3LYP-D4 in C-PCM water in PySCF (28 atoms): 506 s on 8 vCPUs (AMD EPYC).", "a search by a learned potential (OrbMol-v2, with a cheap continuum and a closed-shell stand-in for the centre), with single points and forces by B3LYP-D4 in C-PCM water in PySCF (28 atoms): 740 s on 8 vCPUs (AMD EPYC).", "relaxation of the likeliest forms by B3LYP-D4 in C-PCM water, in PySCF, 2 runs (14 to 19 atoms): 170 to 372 s each on 8 vCPUs (AMD EPYC, Intel Xeon).", "relaxation of the likeliest forms by B3LYP-D4 in C-PCM water, in PySCF (3 atoms): 17 s on 4 vCPUs (AMD EPYC).", "vibrations by B3LYP-D4 in C-PCM water, in PySCF, 2 runs (3 to 14 atoms): 5 to 383 s each on 4 vCPUs (AMD EPYC).", "def2-TZVPD single points in PySCF, in four functionals in SMD water, and in ωB97M-V also in C-PCM and a vacuum, 7 runs (3 to 25 atoms): 11 to 1,155 s each on 4 vCPUs (AMD EPYC, Intel Xeon).", "def2-TZVPD single points in PySCF, in four functionals in SMD water, and in ωB97M-V also in C-PCM and a vacuum, 11 runs (27 to 33 atoms): 748 to 2,385 s each on 8 vCPUs (AMD EPYC, Intel Xeon).", "vibrations by B3LYP-D4 in C-PCM water, in PySCF, 7 runs (28 to 36 atoms): 1,016 to 1,600 s each on 32 vCPUs (AMD EPYC, Intel Xeon).", "vibrations by B3LYP-D4 in C-PCM water, in PySCF, 2 runs (22 to 25 atoms): 736 to 1,107 s each on 16 vCPUs (AMD EPYC).", "a search of outer waters by a learned potential (OrbMol-v2, with a cheap continuum), 8 runs (50 to 69 atoms): 767 to 1,903 s each on 32 vCPUs (AMD EPYC, Intel Xeon).", "relaxation with outer waters by B3LYP-D4 in C-PCM water, in PySCF, 10 runs (61 to 69 atoms): 1,302 to 6,016 s each on 32 vCPUs (AMD EPYC, Intel Xeon).", "a search of outer waters by a learned potential (OrbMol-v2, with a cheap continuum), with a closed-shell stand-in for the centre, 5 runs (61 to 69 atoms): 1,698 to 2,475 s each on 32 vCPUs (AMD EPYC).", "def2-TZVPD single points in PySCF, in three functionals in SMD water, 4 runs (61 to 64 atoms): 1,321 to 1,954 s each on 32 vCPUs (AMD EPYC, Intel Xeon).", "vibrations with outer waters by B3LYP-D4 in C-PCM water, in PySCF, 25 runs (50 to 69 atoms): 1,086 to 5,906 s each on 32 vCPUs (AMD EPYC, Intel Xeon).", "a search by a learned potential (OrbMol-v2, with a cheap continuum), with single points by B3LYP-D4 in C-PCM water in PySCF, 3 runs (14 to 36 atoms): 105 to 2,409 s each on 16 vCPUs (AMD EPYC, Intel Xeon).", "relaxation with outer waters by B3LYP-D4 in C-PCM water, in PySCF, 3 runs (50 atoms): 674 to 1,207 s each on 16 vCPUs (AMD EPYC).", "def2-TZVPD single points in PySCF, in three functionals in SMD water, 3 runs (50 atoms): 799 to 975 s each on 16 vCPUs (AMD EPYC, Intel Xeon).", "a search by a learned potential (OrbMol-v2, with a cheap continuum), with single points and forces by B3LYP-D4 in C-PCM water in PySCF (39 atoms): 3,674 s on 16 vCPUs (AMD EPYC).", "relaxation of the likeliest forms by B3LYP-D4 in C-PCM water, in PySCF, 3 runs (39 atoms): 3,781 to 4,604 s each on 32 vCPUs (AMD EPYC, Intel Xeon).", "a search by a learned potential (OrbMol-v2, with a cheap continuum and a closed-shell stand-in for the centre), with single points by B3LYP-D4 in C-PCM water in PySCF (39 atoms): 4,311 s on 16 vCPUs (AMD EPYC).", "a search by a learned potential (OrbMol-v2, with a cheap continuum and a closed-shell stand-in for the centre), with single points and forces by B3LYP-D4 in C-PCM water in PySCF (39 atoms): 4,186 s on 16 vCPUs (AMD EPYC).", "def2-TZVPD single points in PySCF, in four functionals in SMD water, and in ωB97M-V also in C-PCM and a vacuum, 4 runs (36 to 39 atoms): 1,375 to 2,261 s each on 16 vCPUs (AMD EPYC, Intel Xeon).", "def2-TZVPD single points in PySCF, in three functionals in SMD water (69 atoms): 1,812 s on 60 vCPUs (Intel Xeon)."]}